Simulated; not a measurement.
{"formula": "CuPdRhS4", "space_group": "Imma", "property": "surface energy and work function", "of": {"face": "(0 1 1)", "terminations": ["Pd, with Cu at 0.70 Å beneath it as cut", "Cu, with 3 S at 0.79 Å beneath it as cut"]}, "method": {"name": "r²SCAN on a slab", "program": "dft", "known_error": "In our r²SCAN tests, work functions were 0.2 eV too low on average and up to 0.7 (37 faces of 16 crystals), and five elements' mean surface energies within 21% of measurement; compounds' are untested."}, "notes": ["The surface stress is rough: in our test on one face of a metal, it went from 0.8 to 1.9 N/m with the mesh and the thickness.", "The cut breaks 7.1 Pd–S (2.40 Å) and 4.7 Cu–S (2.29 Å) bonds per nm², for the two new faces together.", "The slab's two sides differ, so its energy and stress are their means, and any pair of numbers is in the order of the terminations.", "The slab is bare and stoichiometric. A learned potential (PET-OMat) chose its cut and starting positions, from which r²SCAN relaxed it, with its middle held. A reconstruction may have been missed, and no other thickness was tried.", "The remaining notes are on the crystal's structure and ground state.", "r²SCAN puts Cu's and Ag's filled d levels too high, so such a compound's gap is typically 0.6 to 1.1 eV too narrow, and can close."], "values": {"mean_surface_energy_J_per_m2": 0.83, "work_function_eV": [4.35, 6.19], "mean_tensile_surface_stress_averaged_over_directions_N_per_m": -0.2, "outer_atoms_move_out_from_slab_middle_A": [{"Pd": -0.13}, {"Cu": -0.92}]}, "structure": {"cell": {"a": 6.974, "b": 7.003, "c": 9.859}, "sites": [["Cu", "4e", 0, 0.25, 0.6275], ["Pd", "4a", 0, 0, 0], ["Rh", "4c", 0.25, 0.25, 0.25], ["S", "8h", 0, 0.0212, 0.2428], ["S", "8i", 0.2347, 0.25, 0.01]], "relaxed_in": "r²SCAN", "starting_structure": "a calculated one from the Alexandria database", "slab": {"atoms": 28, "thickness_A": 11.4, "surface_cell": {"a": 6.98, "b": 6.98, "gamma": 59.9}}}, "ground_state": {"method": "r²SCAN", "program": "dft", "energy_above_hull_meV_per_atom": 0, "magnetic_order": "none"}, "notes_on_the_results": {"notes": ["Another cut of this face gives 0.8 J/m²."]}, "run_times": {"this_property": ["The learned potential PET-OMat, first guess at the structure, which DFT may not use (14 atoms): 9 s on 4 vCPUs (AMD EPYC).", "The learned potential PET-OMat, screening and relaxations of candidate slabs, 3 runs (at most 128 atoms): from 2.4 min (1 face) to 12 min (12 faces) on 16 vCPUs (AMD EPYC), summing to 17 min.", "r²SCAN relaxation in a fixed cell, 6 runs (cell with vacuum): from 62 s (56 atoms, 18 k-points, 5 steps) to 9.8 min (84 atoms, 18 k-points, 6 steps) on 16 vCPUs, summing to 16 min.", "r²SCAN single point, 12 runs: from 41 s (14 atoms, 768 k-points) to 9.3 min (84 atoms, 32 k-points, cell with vacuum) on 16 vCPUs (Intel Xeon), summing to 29 min.", "Together these used 17 vCPU-hours.", "These runs were for 6 cuts of its faces together."]}}